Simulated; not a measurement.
{"series": "Ions by the loss of X from Ru(allyl)(CO)X, in the gas", "what_changes": "the ligand X", "about": "These values are gathered from the members' own records, and the series may have further members that aren't given here. A pair of members is compared in the methods that have both. The methods disagree on it if two put it in opposite orders, each by more than any stated margin, and it's otherwise too close to tell if one is within that margin. Signs are counted likewise. A percentage is null where the mean size is within the margin. Agreement between methods doesn't show that they're right.", "quantities": [{"quantity": "the threshold at 0 K of dissociative attachment, with the electron on what is lost, in eV", "methods_and_checks": ["A threshold is the least energy that an electron has to bring for the parts at rest, with no barrier or resonance calculated, and a negative one means that the step gives out energy. Single points in PySCF, in a triple-zeta basis with diffuse functions (quadruple zeta for CCSD(T)), on ωB97X-D3(BJ) structures, with a shared spin–orbit shift and, unless the value is vertical, zero-point energy. A member may never have been made. Each ion has the lowest form that any start reached. Other isomers weren't searched for, and may lie lower. Thresholds of attachment aren't checked against measurements."], "members": [{"member": "e⁻ + RuCp(allyl)(CO) → Ru(allyl)(CO) + Cp⁻ (X = Cp)", "ωB97M-V": 2.5, "PBE0-D3(BJ)": 2.47, "r²SCAN-D4": 2.47, "B2GP-PLYP-D3(BJ)": 2.85}, {"member": "e⁻ + Ru(allyl)Cl(CO) → Ru(allyl)(CO) + Cl⁻ (X = Cl)", "ωB97M-V": 0.31, "PBE0-D3(BJ)": 0.45, "r²SCAN-D4": 0.59, "B2GP-PLYP-D3(BJ)": 0.61, "CCSD(T)": 0.59}, {"member": "e⁻ + Ru(allyl)Br(CO) → Ru(allyl)(CO) + Br⁻ (X = Br)", "ωB97M-V": 0.06, "PBE0-D3(BJ)": 0.21, "r²SCAN-D4": 0.34, "B2GP-PLYP-D3(BJ)": 0.41, "CCSD(T)": 0.35}, {"member": "e⁻ + Ru(allyl)I(CO) → Ru(allyl)(CO) + I⁻ (X = I)", "ωB97M-V": -0.22, "PBE0-D3(BJ)": -0.05, "r²SCAN-D4": 0.05, "B2GP-PLYP-D3(BJ)": 0.22, "CCSD(T)": 0.08}], "agreement": {"margin": 0.05, "all methods": {"on_each_member's_sign": {"agree": 3, "disagree": 1}, "on_each_pair's_order": {"agree": 6, "disagree": 0}}, "PBE0-D3(BJ) against ωB97M-V": {"on_each_member's_sign": {"agree": 3, "disagree": 0, "too_close_to_tell": 1}, "on_each_pair's_order": {"agree": 6, "disagree": 0}, "mean_difference": 0.108, "mean_absolute_difference_as_percent_of_the_mean_size": 15.9, "mean_absolute_difference_in_changes_between_members_as_percent_of_their_mean_size": 7.3}, "r²SCAN-D4 against ωB97M-V": {"on_each_member's_sign": {"agree": 3, "disagree": 0, "too_close_to_tell": 1}, "on_each_pair's_order": {"agree": 6, "disagree": 0}, "mean_difference": 0.2, "mean_absolute_difference_as_percent_of_the_mean_size": 27.8, "mean_absolute_difference_in_changes_between_members_as_percent_of_their_mean_size": 11.2}, "B2GP-PLYP-D3(BJ) against ωB97M-V": {"on_each_member's_sign": {"agree": 3, "disagree": 1}, "on_each_pair's_order": {"agree": 6, "disagree": 0}, "mean_difference": 0.36, "mean_absolute_difference_as_percent_of_the_mean_size": 46.6, "mean_absolute_difference_in_changes_between_members_as_percent_of_their_mean_size": 5.0}, "CCSD(T) against ωB97M-V": {"on_each_member's_sign": {"agree": 2, "disagree": 1}, "on_each_pair's_order": {"agree": 3, "disagree": 0}, "mean_difference": 0.29, "mean_absolute_difference_as_percent_of_the_mean_size": 147.5, "mean_absolute_difference_in_changes_between_members_as_percent_of_their_mean_size": 3.8}}}, {"quantity": "the threshold at 0 K of dissociative ionisation, in eV", "methods_and_checks": ["A threshold is the least energy that an electron has to bring for the parts at rest, with no barrier or resonance calculated, and a negative one means that the step gives out energy. Single points in PySCF, in a triple-zeta basis with diffuse functions (quadruple zeta for CCSD(T)), on ωB97X-D3(BJ) structures, with a shared spin–orbit shift and, unless the value is vertical, zero-point energy. A member may never have been made. Each ion has the lowest form that any start reached. Other isomers weren't searched for, and may lie lower. The check that follows covers only the members that are marked as within it. On 16 measured thresholds of dissociative ionisation (of halomethanes, three hydrides and three carbonyls), ωB97M-V is off by a mean of 0.25 eV (2.1%), which passes the limit of 3% that was set beforehand, as do its trends."], "members": [{"member": "e⁻ + RuCp(allyl)(CO) → Ru(allyl)(CO)⁺ + Cp + 2 e⁻ (X = Cp)", "ωB97M-V": 11.25, "PBE0-D3(BJ)": 11.21, "r²SCAN-D4": 11.17, "B2GP-PLYP-D3(BJ)": 11.65}, {"member": "e⁻ + Ru(allyl)Cl(CO) → Ru(allyl)(CO)⁺ + Cl + 2 e⁻ (X = Cl)", "ωB97M-V": 10.86, "PBE0-D3(BJ)": 10.98, "r²SCAN-D4": 11.18, "B2GP-PLYP-D3(BJ)": 11.08, "CCSD(T)": 11.03}, {"member": "e⁻ + Ru(allyl)Br(CO) → Ru(allyl)(CO)⁺ + Br + 2 e⁻ (X = Br)", "ωB97M-V": 10.26, "PBE0-D3(BJ)": 10.49, "r²SCAN-D4": 10.68, "B2GP-PLYP-D3(BJ)": 10.61, "CCSD(T)": 10.52}, {"member": "e⁻ + Ru(allyl)I(CO) → Ru(allyl)(CO)⁺ + I + 2 e⁻ (X = I)", "ωB97M-V": 9.67, "PBE0-D3(BJ)": 9.93, "r²SCAN-D4": 10.07, "B2GP-PLYP-D3(BJ)": 10.09, "CCSD(T)": 9.94}], "agreement": {"margin": 0.05, "all methods": {"on_each_member's_sign": {"agree": 4, "disagree": 0}, "on_each_pair's_order": {"agree": 5, "disagree": 0, "too_close_to_tell": 1}}, "PBE0-D3(BJ) against ωB97M-V": {"on_each_member's_sign": {"agree": 4, "disagree": 0}, "on_each_pair's_order": {"agree": 6, "disagree": 0}, "mean_difference": 0.143, "mean_absolute_difference_as_percent_of_the_mean_size": 1.5, "mean_absolute_difference_in_changes_between_members_as_percent_of_their_mean_size": 18.9}, "r²SCAN-D4 against ωB97M-V": {"on_each_member's_sign": {"agree": 4, "disagree": 0}, "on_each_pair's_order": {"agree": 5, "disagree": 0, "too_close_to_tell": 1}, "mean_difference": 0.265, "mean_absolute_difference_as_percent_of_the_mean_size": 2.9, "mean_absolute_difference_in_changes_between_members_as_percent_of_their_mean_size": 29.6}, "B2GP-PLYP-D3(BJ) against ωB97M-V": {"on_each_member's_sign": {"agree": 4, "disagree": 0}, "on_each_pair's_order": {"agree": 6, "disagree": 0}, "mean_difference": 0.348, "mean_absolute_difference_as_percent_of_the_mean_size": 3.3, "mean_absolute_difference_in_changes_between_members_as_percent_of_their_mean_size": 12.2}, "CCSD(T) against ωB97M-V": {"on_each_member's_sign": {"agree": 3, "disagree": 0}, "on_each_pair's_order": {"agree": 3, "disagree": 0}, "mean_difference": 0.233, "mean_absolute_difference_as_percent_of_the_mean_size": 2.3, "mean_absolute_difference_in_changes_between_members_as_percent_of_their_mean_size": 8.4}}}, {"quantity": "the threshold at 0 K of dissociative attachment, with the electron on what remains, in eV", "methods_and_checks": ["A threshold is the least energy that an electron has to bring for the parts at rest, with no barrier or resonance calculated, and a negative one means that the step gives out energy. Single points in PySCF, in a triple-zeta basis with diffuse functions (quadruple zeta for CCSD(T)), on ωB97X-D3(BJ) structures, with a shared spin–orbit shift and, unless the value is vertical, zero-point energy. A member may never have been made. Each ion has the lowest form that any start reached. Other isomers weren't searched for, and may lie lower. Thresholds of attachment aren't checked against measurements."], "members": [{"member": "e⁻ + RuCp(allyl)(CO) → Ru(allyl)(CO)⁻ + Cp (X = Cp)", "note": "The triplet of Ru(allyl)(CO)⁻ lies too close to its singlet to be sure of its spin.", "ωB97M-V": 3.46, "PBE0-D3(BJ)": 3.26, "r²SCAN-D4": 3.08, "B2GP-PLYP-D3(BJ)": 3.26}, {"member": "e⁻ + Ru(allyl)Cl(CO) → Ru(allyl)(CO)⁻ + Cl (X = Cl)", "note": "The triplet of Ru(allyl)(CO)⁻ lies too close to its singlet to be sure of its spin.", "ωB97M-V": 3.06, "PBE0-D3(BJ)": 3.03, "r²SCAN-D4": 3.09, "B2GP-PLYP-D3(BJ)": 2.7, "CCSD(T)": 2.85}, {"member": "e⁻ + Ru(allyl)Br(CO) → Ru(allyl)(CO)⁻ + Br (X = Br)", "note": "The triplet of Ru(allyl)(CO)⁻ lies too close to its singlet to be sure of its spin.", "ωB97M-V": 2.47, "PBE0-D3(BJ)": 2.53, "r²SCAN-D4": 2.58, "B2GP-PLYP-D3(BJ)": 2.22, "CCSD(T)": 2.34}, {"member": "e⁻ + Ru(allyl)I(CO) → Ru(allyl)(CO)⁻ + I (X = I)", "note": "The triplet of Ru(allyl)(CO)⁻ lies too close to its singlet to be sure of its spin.", "ωB97M-V": 1.87, "PBE0-D3(BJ)": 1.98, "r²SCAN-D4": 1.97, "B2GP-PLYP-D3(BJ)": 1.71, "CCSD(T)": 1.75}], "agreement": {"margin": 0.05, "all methods": {"on_each_member's_sign": {"agree": 4, "disagree": 0}, "on_each_pair's_order": {"agree": 5, "disagree": 0, "too_close_to_tell": 1}}, "PBE0-D3(BJ) against ωB97M-V": {"on_each_member's_sign": {"agree": 4, "disagree": 0}, "on_each_pair's_order": {"agree": 6, "disagree": 0}, "mean_difference": -0.015, "mean_absolute_difference_as_percent_of_the_mean_size": 3.7, "mean_absolute_difference_in_changes_between_members_as_percent_of_their_mean_size": 19.0}, "r²SCAN-D4 against ωB97M-V": {"on_each_member's_sign": {"agree": 4, "disagree": 0}, "on_each_pair's_order": {"agree": 5, "disagree": 0, "too_close_to_tell": 1}, "mean_difference": -0.035, "mean_absolute_difference_as_percent_of_the_mean_size": 5.7, "mean_absolute_difference_in_changes_between_members_as_percent_of_their_mean_size": 28.7}, "B2GP-PLYP-D3(BJ) against ωB97M-V": {"on_each_member's_sign": {"agree": 4, "disagree": 0}, "on_each_pair's_order": {"agree": 6, "disagree": 0}, "mean_difference": -0.243, "mean_absolute_difference_as_percent_of_the_mean_size": 8.9, "mean_absolute_difference_in_changes_between_members_as_percent_of_their_mean_size": 12.1}, "CCSD(T) against ωB97M-V": {"on_each_member's_sign": {"agree": 3, "disagree": 0}, "on_each_pair's_order": {"agree": 3, "disagree": 0}, "mean_difference": -0.153, "mean_absolute_difference_as_percent_of_the_mean_size": 6.2, "mean_absolute_difference_in_changes_between_members_as_percent_of_their_mean_size": 7.6}}}]}